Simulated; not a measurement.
{"series": "A free film of a compound in the phase polar orthorhombic (Pca2₁) with (001) faces, 6 layers of cations thick, at its crystal's own lattice, with 4 × (H2O taken up) on each face of the cell", "what_changes": "the compound", "about": "These values are gathered from the members' own records, and the series may have further members that aren't given here. A pair of members is compared in the methods that have both. The methods disagree on it if two put it in opposite orders, each by more than any stated margin, and it's otherwise too close to tell if one is within that margin. Signs are counted likewise. A percentage is null where the mean size is within the margin. Agreement between methods doesn't show that they're right.", "quantities": [{"quantity": "the film's energy over the compound's usual crystal, against free H2O at 0 K, in meV per cation", "methods_and_checks": ["Single points, in VASP unless another code is named, on r²SCAN+rVV10 structures that the learned potential PET-MAD searched, at 0 K with static nuclei. One-shot HSE06 is HSE06's energy and levels on r²SCAN+rVV10's orbitals, without self-consistency. r²SCAN+rVV10's adsorption energies of water, with no vibrations, against 10 heats measured on oxides' powders: 39% off on average (our mark is 25%), and 10 are too large in size; the changes between them are 59% off (mark 50%), and 26 of 33 go the right way. This missed our marks. r²SCAN+rVV10's adsorption energies of water and ammonia, with no vibrations, against 6 from thermal desorption off single faces of TiO2 and MgO: 24% off on average (our mark is 25%), and 5 are too large in size; the changes between them are 40% off (mark 50%), and 6 of 6 go the right way. This met our marks. r²SCAN+rVV10's surface energies with water, against 7 measured on powders: 62% off on average (our mark is 25%), and 0 are too large in size; the changes between them are 92% off (mark 50%), and 13 of 17 go the right way. This missed our marks. A search with twice the effort, from another seed, found a lower form, by over 0.02 J/m², in 3 of 34 films with an ending or moved ions that keep their phase. The largest gain was 0.09 J/m², or 8% of their mean surface energy. The records give the forms so found, but a film with no such start may have missed as much."], "members": [{"member": "HfO2", "note": "It has left its phase, as it was cut, and its middle fits the monoclinic (P2₁/c) crystal. Some of its molecules are on no cation, and its levels depend on how those are turned, so they aren't compared.", "r²SCAN+rVV10": -243.5, "r²SCAN": -212.0, "PBEsol": -245.1, "LDA": -456.6, "one-shot HSE06": -145.4, "HSE06": -149.7}, {"member": "ZrO2", "note": "It has left its phase, as it was cut. Some of its molecules are on no cation, and its levels depend on how those are turned, so they aren't compared.", "r²SCAN+rVV10": -256.0, "r²SCAN": -223.2, "PBEsol": -258.7, "LDA": -464.7, "one-shot HSE06": -159.7, "HSE06": -163.5}, {"member": "Hf0.5Zr0.5O2", "note": "It has left its phase, as it was cut, and its middle fits the monoclinic (P2₁/c) crystal. Some of its molecules are on no cation, and its levels depend on how those are turned, so they aren't compared.", "r²SCAN+rVV10": -249.7, "r²SCAN": -217.7, "PBEsol": -252.4, "LDA": -461.0, "one-shot HSE06": -153.4, "HSE06": -157.4}], "agreement": {"margin": 3.0, "all methods": {"on_each_member's_sign": {"agree": 3, "disagree": 0}, "on_each_pair's_order": {"agree": 3, "disagree": 0}}, "r²SCAN against r²SCAN+rVV10": {"on_each_member's_sign": {"agree": 3, "disagree": 0}, "on_each_pair's_order": {"agree": 3, "disagree": 0}, "mean_difference": 32.1, "mean_absolute_difference_as_percent_of_the_mean_size": 12.9, "mean_absolute_difference_in_changes_between_members_as_percent_of_their_mean_size": 10.4}, "PBEsol against r²SCAN+rVV10": {"on_each_member's_sign": {"agree": 3, "disagree": 0}, "on_each_pair's_order": {"agree": 3, "disagree": 0}, "mean_difference": -2.33, "mean_absolute_difference_as_percent_of_the_mean_size": 0.9, "mean_absolute_difference_in_changes_between_members_as_percent_of_their_mean_size": 8.8}, "LDA against r²SCAN+rVV10": {"on_each_member's_sign": {"agree": 3, "disagree": 0}, "on_each_pair's_order": {"agree": 3, "disagree": 0}, "mean_difference": -211.0, "mean_absolute_difference_as_percent_of_the_mean_size": 84.5, "mean_absolute_difference_in_changes_between_members_as_percent_of_their_mean_size": 35.2}, "one-shot HSE06 against r²SCAN+rVV10": {"on_each_member's_sign": {"agree": 3, "disagree": 0}, "on_each_pair's_order": {"agree": 3, "disagree": 0}, "mean_difference": 96.9, "mean_absolute_difference_as_percent_of_the_mean_size": 38.8, "mean_absolute_difference_in_changes_between_members_as_percent_of_their_mean_size": 14.4}, "HSE06 against r²SCAN+rVV10": {"on_each_member's_sign": {"agree": 3, "disagree": 0}, "on_each_pair's_order": {"agree": 3, "disagree": 0}, "mean_difference": 92.9, "mean_absolute_difference_as_percent_of_the_mean_size": 37.2, "mean_absolute_difference_in_changes_between_members_as_percent_of_their_mean_size": 12.0}}}]}